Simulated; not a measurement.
{"formula": "MgCoRh2", "space_group": "P4/mmm", "property": "magnetic ground state among collinear orders", "method": {"name": "r²SCAN", "program": "dft", "known_error": "On metals of V to Ni other than oxides and halides in our tests, it told rightly whether a magnet has a net moment or is an antiferromagnet in 82 of 96, made strong magnets' net moments 14% too large on average, and gave moments to 13 of 22 that have no magnetic order. Its competing phases and elements may have used any of our builds. Put on one zero, their energies agreed within 0.13 meV per atom in nine of ten, but about one magnetic run in fifty ended in another state."}, "notes": ["The moments are spins alone, and a site's is that within a sphere whose radius is about 0.4 of its atom's shortest bond.", "Moments that are too large can reverse the polarisation's sign, as they do in iron.", "r²SCAN puts the magnetic metals Cr, Fe and Co too low in energy beside many of their compounds, so one that has been made can seem unstable, most of all where that element is among its competing phases.", "In our tests r²SCAN made most magnetic metals' net moments too large, a few by over half. A weak moment can be several times too large, and even a large one may not be real."], "caution": "Some of these results are doubtful; see the notes after them.", "values": {"magnetic_order": "ferromagnetic", "kind_of_order_is_decided_in_this_method": true, "net_moment_μB_per_formula_unit": 3.82, "magnetisation_T": 0.8, "site_moments_μB": {"Mg": -0.04, "Co": 2.46, "Rh": 0.78}, "spin_polarisation_at_fermi_level_percent": -70, "list_of_orders": [{"order": "parallel spins", "energy_meV_per_magnetic_atom": 0}, {"order": "spins opposed in none of the Co–Co pairs at 3.02 Å and half at 6.13 Å", "energy_meV_per_magnetic_atom": 26}, {"order": "spins opposed in none of the Co–Co pairs at 3.02 Å and all at 6.13 Å", "energy_meV_per_magnetic_atom": 53}, {"order": "parallel spins with another filling of the orbitals", "energy_meV_per_magnetic_atom": 100}, {"order": "spins opposed in all of the Co–Co pairs at 3.02 Å and all at 6.13 Å", "energy_meV_per_magnetic_atom": 213}]}, "structure": {"cell": {"a": 3.019, "c": 6.125}, "sites": [["Mg", "1a", 0, 0, 0], ["Co", "1b", 0, 0, 0.5], ["Rh", "2h", 0.5, 0.5, 0.2697]], "relaxed_in": "r²SCAN", "starting_structure": "a calculated one from the Alexandria database"}, "ground_state": {"method": "r²SCAN", "program": "dft", "energy_above_hull_meV_per_atom": 21}, "notes_on_the_results": {"notes": ["By their coarse meshes of k-points, the list's energies can be several meV off.", "The polarisation is averaged over about 0.1 eV, and is negative since it favours the minority spin.", "This is the lowest state found from ten collinear starts. The list's distances and energies, per Co, are from rougher runs with fewer k-points, on the structure relaxed from parallel spins. With the two compared states relaxed and with the full k-points, the best other state of short period (spins opposed in none of the pairs at 3.02 Å and all at 6.13 Å) lies 46 meV per Co higher. An order that turns over less often, as with two layers up and two down, or unevenly, as with one spin in four, lies closer to parallel spins, at +19.7 meV per Co with the full k-points, but isn't counted as the best other state. The list leaves out further states, from +218 up.", "The ground state leaves out spin–orbit coupling, which is strong on Rh, and can change or remove the moments, and with them the order and any gap."]}}